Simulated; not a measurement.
{"formula": "CsRbInCl3", "space_group": "C2/m", "property": "spin–orbit splittings at the band edges", "method": {"name": "r²SCAN with spin–orbit coupling", "program": "dft", "known_error": "In our tests on 11 semiconductors with no atom heavier than tellurium, r²SCAN's split-off energies were typically 5% under the measured ones (in Carrier and Wei, arXiv:cond-mat/0403409), while its gaps are usually too narrow, and its spin splittings have had only one test against measurement (Sakano et al., arXiv:1205.3005)."}, "notes": ["The bands, and so the gap, were made self-consistent with spin–orbit coupling, with no atom moved.", "The crystal has an inversion, which with time reversal keeps every level twofold, so no band's spins are split.", "Coordinates of k are in the reciprocal axes of the conventional cell.", "The remaining notes are on the crystal's structure and ground state.", "The gap of a halide in r²SCAN+rVV10 is typically 25 to 35% too narrow, by our tests."], "values": {"r²SCAN_gap_without_the_coupling_eV": 1.68, "r²SCAN_gap_with_the_coupling_eV": 1.66, "valence_top_at": "zone-boundary point k = (0.5, 0.5, 0)", "conduction_bottom_at": "zone-boundary point k = (1, 0, 0)", "valence_spin_splitting_meV": 0, "valence_spin_splitting_coefficient_α_eV_Å": 0, "conduction_spin_splitting_meV": 0, "conduction_spin_splitting_coefficient_α_eV_Å": 0}, "structure": {"cell": {"a": 19.376, "b": 4.831, "c": 9.745, "beta": 108.19}, "sites": [["Cs", "4i", 0.1575, 0, 0.07], ["Rb", "4i", 0.1546, 0, 0.5491], ["In", "4i", 0.4933, 0, 0.6701], ["Cl", "4i", 0.0073, 0, 0.188], ["Cl", "4i", 0.3264, 0, 0.6679], ["Cl", "4i", 0.3512, 0, 0.2089]], "relaxed_in": "r²SCAN+rVV10", "starting_structure": "a calculated one from the Alexandria database"}, "ground_state": {"method": "r²SCAN+rVV10", "program": "dft", "energy_above_hull_meV_per_atom": 105, "magnetic_order": "none"}, "notes_on_the_results": {"notes": ["Without the coupling, neither edge is a threefold level that lies clear of the other bands, so no split-off energy is given."]}, "run_times": {"this_property": ["r²SCAN single point, 2 runs (12 atoms): 15 s (24 k-points) and 28 s (96 k-points) on 4 vCPUs (Intel Xeon).", "r²SCAN single point with band energies (12 atoms, 24 k-points, bands at 75 k-points): 10 s on 16 vCPUs (Intel Xeon).", "r²SCAN single point with band energies (12 atoms, 24 k-points, bands at 34 k-points): 26 s on 4 vCPUs (Intel Xeon).", "r²SCAN+SOC single point with band energies (12 atoms, 24 k-points, with a search for the band edges over many further k-points): 46 s on 16 vCPUs (Intel Xeon).", "Together these used 20 vCPU-minutes."]}}